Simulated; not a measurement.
{"formula": "TiVFe2", "space_group": "Fm-3m", "property": "Bader charges", "method": {"name": "r²SCAN, with Bader's analysis of the density", "program": "our DFT code", "known_error": "In our tests on over 100 crystals, our DFT code's and VASP's mean charges of an element differed by 0.01 e in the median, and by about 0.3 e at most, in perchlorates, where our DFT code's match a calculation with all the electrons."}, "notes": ["A Bader charge is not an oxidation state: in a salt it's usually smaller, and in an alloy it also counts how the atoms share the space.", "Our own script averages the atoms' charges, and gives any maximum of the density on a bond between two like atoms of a non-metal or metalloid to those atoms.", "Electrons between the atoms, as in an electride, count as an atom's unless the density has a maximum there.", "The remaining notes are on the crystal's structure and ground state.", "r²SCAN puts the magnetic metals Cr, Fe and Co too low in energy beside many of their compounds, so one that has been made can seem unstable, most of all where that element is among its competing phases.", "r²SCAN can give a metal moments that are too large, or that the real one lacks, and can choose the wrong order."], "structure": {"cell": {"a": 5.946}, "sites": [["Ti", "4a", 0, 0, 0], ["V", "4b", 0.5, 0.5, 0.5], ["Fe", "8c", 0.25, 0.25, 0.25]], "relaxed_in": "r²SCAN", "starting_structure": "a calculated one from the Alexandria database"}, "values": {"mean_charges_e": {"Ti": 1.23, "V": 0.75, "Fe": -0.99}, "mean_basin_volumes_Å3": {"Ti": 9.8, "V": 11.3, "Fe": 15.7}}, "ground_state": {"method": "r²SCAN", "program": "our DFT code", "energy_above_hull_meV_per_atom": 36, "magnetic_order": "ferrimagnetic"}, "run_times": {"this_property": ["Our DFT code, r²SCAN single point with Bader charges (4 atoms, 16×16×16 k-mesh, spin-polarised): 34 s on 4 vCPUs (AMD EPYC)."]}}